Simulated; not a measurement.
{"formula": "AuSn4", "space_group": "Ccce", "property": "relaxed structure and ground state", "method": {"name": "PBE+D3", "program": "dft", "in_general": "The crystal is relaxed with density functional theory in a plane-wave PAW code, using PBE+D3, with spin. That is PBE, a GGA functional, with the D3(BJ) correction for dispersion forces. DFT starts from a learned potential's guess (PET-MAD or PET-OMat) where that lies near the starting structure, and from the starting structure too where the guess goes far. A few collinear magnetic orders are tried wherever a moment survives, and the relaxation keeps the starting symmetry unless such an order lowers it. All this is at 0 K, for perfectly ordered crystals, without zero-point energy, spin–orbit coupling or a Hubbard U."}, "structure": {"origin_choice": 2, "cell": {"a": 6.581, "b": 11.691, "c": 6.534}, "sites": [["Au", "4a", 0, 0.25, 0.25], ["Sn", "16i", 0.161, 0.1189, 0.584]], "relaxed_in": "PBE+D3", "starting_structure": "a calculated one from the Materials Project", "before_relaxation": {"space_group": "Ccce", "origin_choice": 2, "cell": {"a": 6.494, "b": 11.966, "c": 6.567}, "sites": [["Au", "4a", 0, 0.25, 0.25], ["Sn", "16i", 0.1645, 0.119, 0.5827]]}}, "values": {"volume_Å3_per_atom": 25.14, "density_g_per_cm3": 8.88, "formation_energy_eV_per_atom": -0.09, "band_gap_eV": 0.0, "magnetic_order": "none"}, "measured": ["Measured at an unlisted temperature, in space group Aea2: a = 6.512 Å, b = 6.516 Å and c = 11.707 Å (Journal of the Less Common Metals, 1984; COD 1510307). The relaxed volume is 1.2% larger. The relaxed crystal is more symmetric than the measured one: its cell's shape differs by strains of up to 0.6%, and its atoms are displaced by up to 0.09 Å."], "notes_on_the_results": {"notes": ["Relaxed AuSn₄: space group Ccce, 10 atoms in the primitive cell, 25.14 Å³ per atom, 8.88 g/cm³", "Neighbours: Au has 8 Sn (4 at 2.87 and 4 at 2.92 Å) [square antiprism]. Sn has 2 Au at 2.87 and 2.92 Å and 10 Sn (2 at 3.02 to 3.03 and 8 at 3.46 to 3.75 Å).", "Formation energy: −0.090 eV per atom, from fcc Au (space group Fm-3m) and white Sn (space group I4_1/amd; PBE+D3 puts this form 49 meV per atom lower than grey Sn).", "Magnetism: no moments survive from a start with parallel spins.", "Band gap (PBE+D3): none, so it is a metal. The density of states at the Fermi level, averaged over about 0.1 eV, is 0.45 per eV per atom."]}, "run_times": {"this_calculation": ["The learned potential PET-MAD, first guess at the structure, which DFT may not use (10 atoms): 12 s on 4 vCPUs (AMD EPYC).", "PBE+D3 single point, 4 runs (10 atoms): from 5 s (128 k-points, light settings) to 22 s (360 k-points) on 4 vCPUs (Intel Xeon), summing to 45 s.", "PBE+D3 relaxation (10 atoms, 144 k-points, 5 steps): 18 s on 4 vCPUs (Intel Xeon).", "PBE+D3 relaxation (10 atoms, 360 k-points, 5 steps): 8 s on 16 vCPUs (AMD EPYC).", "PBE+D3 single point with band energies (10 atoms, 180 k-points, bands at 166 k-points): 11 s on 16 vCPUs (AMD EPYC).", "s-dftd3, D3 dispersion energies at several volumes (10 atoms): 1 s on 4 vCPUs (AMD EPYC).", "Together these used 10 vCPU-minutes."]}}